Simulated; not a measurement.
{"material": "amorphous SiO₂/largely crystalline HfO₂ with an oxide layer of 50% B and 50% Bi", "family": "dipole layers between amorphous silica and largely crystalline hafnia", "design": {"dopant": "Bi", "codopant": "B", "share": 50}, "added_cations_1e14_per_cm2": {"B": 3.63, "Bi": 3.63}, "method": "Learned potentials made this structure. NEP89 quenched the two films, and PET-MAD relaxed them, and then, with every mass set to 25 u, melted the middle of the stack at 5000 K, held it at 3200 K for 4.5 ps, cooled it to 1400 K in 9 ps and then to 100 K, and relaxed it. r²SCAN at 500 eV (PAW, Γ point, dipole correction) then relaxed it for up to 12 steps, towards 0.12 eV/Å. Atoms tagged 0 stayed where the potentials put them, and those tagged 2 moved as one body. The undoped stacks' and crystalline oxides' values were calculated beforehand in the DFT code, with the same PAW files. A threshold shift is the vacuum step of a blank, which is the same stack with a layer of HfO₂, less this stack's.", "check_against_measurements": "This method missed its check: for six elements, differences between mean shifts were 0.32 V off, where 0.25 was allowed and predicting no change gives 0.44. That supports a large change's direction, and not its size. The other quantities are unchecked. No measured shift was compared for B. No measured shift was compared for Bi.", "limits": "There is no silicon channel, gate metal or fixed charge, and the layer was put at the interface by hand. The potentials have no explicit long-range electrostatics. PET-MAD's energies favour large dipoles more than r²SCAN's do, so it probably exaggerates differences between layers. The slab's free faces can set its gap. The melt's height is fixed by an assumed volume for each oxide, which the added thickness mostly repeats.", "note": "This is one small glass. Its step scatters from glass to glass by 0.6 to 1.2 V, depending on the layer, so only the mean of many is a prediction. A state's shares are as the DFT code divides it among the atoms, and another division would give other shares.", "zero_of_the_shifts": "The blank only adds HfO₂ to HfO₂, which should shift nothing, yet its vacuum step lies 0.26 ± 0.05 V from that of the stack with no layer, for an unknown cause. So the zero of these shifts is unsure by about that much, and those from the blank were mostly more negative than the measured ones.", "threshold_shift_of_all_cells_V": {"mean": -0.601, "standard_error": 0.066, "cells": 128, "mean_from_the_stack_with_no_layer": -0.336}, "r2SCAN": {"vacuum_step_hafnia_less_silica_eV": -1.186, "slab_gap_eV": 3.982, "highest_filled_state_shares": {"O": 0.91, "Si": 0.01, "Hf": 0.03, "B": 0.0, "Bi": 0.06}, "lowest_empty_state_shares": {"O": 0.44, "Si": 0.02, "Hf": 0.05, "B": 0.0, "Bi": 0.49}, "threshold_shift_V": -0.49, "largest_force_left_eV_per_angstrom": 0.059, "dopants": {"B": {"effective_coordination_number": 2.96, "oxygen_bond_angstrom": 1.367, "share_of_its_oxygens_on_Si": 0.55, "share_of_its_oxygens_on_Hf": 0.27}, "Bi": {"effective_coordination_number": 3.22, "oxygen_bond_angstrom": 2.144, "share_of_its_oxygens_on_Si": 0.38, "share_of_its_oxygens_on_Hf": 0.62}}, "Si_O_Si_bridges": 42, "oxygens_on_one_Si": 12, "O_O_bonds": 0}, "structure_from_the_learned_potentials": {"cell_angstrom": [10.5, 10.5, 29.0], "elements": "O O O O Si O O Si Si Si O O Si O O O O Si Si O O O O O Si Si O Si O O O O O Si Si Si O Si Si Si Si O O O O O O Si O O O O O O O O O O Si Si Si O O Si O O Si O O O Si O O O Hf O O Hf O O O Hf O O Hf O Hf Hf O O O O Hf Hf Hf O O O Hf Hf O O O O O O O Hf Hf Hf Hf O O Hf Hf O O O O Hf O O Hf Hf O Hf O Hf O O O Hf O O O O O O Hf O O O O O B B O O O Bi O Bi B O O Bi O O O O Bi B O O", "tags": "01001011111001110110111010011010100000000111001001101010000100000110111021211212122221222112111221122222221111111222111112112112121212122222121111111111111111111111", "positions_angstrom": [[6.782, 2.084, 7.337], [0.801, 4.341, 12.24], [2.41, 1.189, 8.135], [6.141, 0.869, 5.098], [1.249, 5.84, 11.82], [6.708, 7.78, 6.366], [2.714, 9.09, 11.49], [0.256, 3.138, 11.285], [10.001, 5.277, 9.593], [0.31, 8.406, 13.29], [8.763, 1.156, 14.593], [4.824, 8.987, 5.219], [7.979, 6.825, 6.784], [7.732, 0.318, 11.892], [3.091, 0.426, 13.02], [6.465, 7.543, 9.611], [10.348, 5.186, 8.02], [2.719, 2.089, 9.506], [8.07, 7.496, 9.628], [9.706, 1.882, 7.74], [1.353, 2.456, 10.31], [7.778, 6.918, 17.982], [5.552, 9.563, 11.307], [5.014, 4.557, 7.535], [6.252, 0.529, 11.282], [10.426, 5.354, 6.404], [1.465, 5.712, 5.952], [9.379, 2.524, 13.836], [1.995, 9.33, 9.265], [2.702, 5.34, 8.23], [8.681, 6.086, 10.11], [10.083, 3.88, 5.848], [9.724, 3.809, 10.228], [9.359, 0.531, 8.574], [7.016, 2.098, 5.725], [4.957, 0.007, 5.826], [5.346, 5.989, 5.276], [6.513, 0.741, 8.194], [1.21, 9.049, 7.858], [5.143, 7.518, 5.886], [9.977, 2.309, 6.194], [8.604, 8.713, 10.513], [1.754, 9.124, 13.609], [5.791, 10.193, 16.482], [9.336, 6.486, 5.909], [7.905, 10.429, 8.213], [3.508, 1.193, 10.61], [2.366, 6.455, 7.103], [0.948, 1.643, 5.859], [10.047, 9.567, 12.424], [6.203, 1.062, 9.75], [7.331, 5.355, 6.973], [2.814, 6.029, 12.068], [8.602, 1.874, 5.385], [3.678, 3.391, 9.362], [1.222, 7.476, 7.648], [6.362, 3.542, 5.324], [3.753, 7.246, 6.749], [2.174, 0.802, 6.539], [3.812, 1.622, 12.166], [5.979, 4.816, 6.254], [10.334, 9.829, 8.133], [5.356, 10.391, 7.424], [4.13, 4.898, 8.851], [1.809, 9.721, 6.51], [3.869, 8.012, 9.734], [5.105, 7.218, 10.388], [3.577, 0.885, 5.718], [9.571, 0.646, 10.175], [4.838, 5.645, 10.064], [9.03, 10.07, 11.278], [8.545, 7.534, 8.104], [7.605, 5.538, 22.076], [10.496, 3.06, 14.88], [2.353, 6.658, 22.372], [3.759, 9.797, 18.933], [10.196, 8.287, 14.768], [9.355, 1.406, 22.374], [0.022, 6.894, 18.218], [7.603, 8.065, 21.884], [2.253, 10.336, 16.519], [4.103, 4.074, 23.472], [4.095, 2.817, 21.889], [5.854, 8.03, 23.835], [2.353, 1.409, 22.374], [9.346, 1.616, 20.211], [5.856, 6.656, 22.367], [4.103, 9.323, 23.47], [2.356, 5.224, 23.902], [3.471, 5.537, 14.978], [9.225, 5.55, 16.163], [0.6, 8.064, 21.886], [7.519, 7.806, 19.749], [9.543, 0.33, 18.628], [4.056, 2.89, 19.773], [5.857, 5.222, 23.896], [0.602, 2.815, 21.891], [5.617, 4.83, 16.578], [5.602, 0.273, 18.319], [5.855, 1.406, 22.372], [9.354, 2.779, 23.844], [2.351, 8.031, 23.842], [5.854, 10.47, 23.899], [2.355, 10.472, 23.9], [4.103, 0.292, 22.08], [7.603, 2.814, 21.888], [3.696, 4.506, 18.871], [10.399, 3.904, 16.691], [7.38, 4.948, 17.362], [2.353, 0.657, 18.289], [4.186, 7.888, 19.556], [9.1, 9.13, 19.706], [2.323, 7.275, 20.165], [0.604, 9.32, 23.471], [7.604, 9.319, 23.469], [9.355, 10.469, 23.9], [0.949, 9.959, 19.168], [9.6, 9.553, 16.99], [6.816, 4.174, 19.1], [9.082, 7.575, 16.32], [9.412, 6.56, 20.203], [7.605, 0.29, 22.082], [3.613, 5.286, 16.986], [7.604, 2.561, 19.794], [9.353, 8.028, 23.838], [0.524, 8.143, 19.787], [1.694, 4.516, 16.926], [7.606, 4.072, 23.469], [9.56, 4.665, 18.624], [9.353, 5.222, 23.898], [8.174, 3.174, 16.729], [0.605, 4.071, 23.475], [2.472, 1.764, 20.114], [5.853, 2.782, 23.84], [7.565, 1.026, 18.384], [0.605, 0.288, 22.081], [0.606, 5.536, 22.082], [2.353, 2.781, 23.846], [9.356, 6.655, 22.369], [4.095, 8.066, 21.886], [0.335, 1.6, 17.53], [4.103, 5.54, 22.081], [5.808, 1.683, 20.199], [4.166, 1.746, 18.06], [2.87, 8.842, 10.156], [9.823, 5.936, 18.972], [5.527, 9.177, 13.635], [5.455, 1.531, 12.276], [0.81, 5.986, 10.26], [0.429, 0.14, 15.567], [7.385, 7.834, 15.468], [4.231, 4.954, 13.167], [5.464, 8.717, 12.396], [3.346, 3.026, 12.745], [7.994, 3.397, 13.786], [5.38, 8.346, 15.57], [0.382, 6.974, 12.601], [6.118, 9.097, 19.278], [5.806, 6.789, 20.269], [3.966, 7.092, 17.768], [7.013, 2.179, 15.215], [2.543, 9.741, 12.665], [10.039, 2.167, 12.384], [5.291, 7.382, 12.013]]}, "structure_after_r2SCAN": {"cell_angstrom": [10.5, 10.5, 29.0], "elements": "O O O O Si O O Si Si Si O O Si O O O O Si Si O O O O O Si Si O Si O O O O O Si Si Si O Si Si Si Si O O O O O O Si O O O O O O O O O O Si Si Si O O Si O O Si O O O Si O O O Hf O O Hf O O O Hf O O Hf O Hf Hf O O O O Hf Hf Hf O O O Hf Hf O O O O O O O Hf Hf Hf Hf O O Hf Hf O O O O Hf O O Hf Hf O Hf O Hf O O O Hf O O O O O O Hf O O O O O B B O O O Bi O Bi B O O Bi O O O O Bi B O O", "tags": "01001011111001110110111010011010100000000111001001101010000100000110111021211212122221222112111221122222221111111222111112112112121212122222121111111111111111111111", "positions_angstrom": [[6.782, 2.084, 7.337], [0.79, 4.307, 12.237], [2.41, 1.189, 8.135], [6.141, 0.869, 5.098], [1.257, 5.799, 11.815], [6.708, 7.78, 6.366], [2.731, 9.067, 11.476], [0.244, 3.11, 11.276], [10.004, 5.252, 9.593], [0.306, 8.362, 13.275], [8.736, 1.058, 14.536], [4.824, 8.987, 5.219], [7.979, 6.825, 6.784], [7.734, 0.306, 11.876], [3.094, 0.382, 13.024], [6.475, 7.519, 9.606], [10.348, 5.186, 8.02], [2.721, 2.084, 9.508], [8.079, 7.48, 9.628], [9.706, 1.882, 7.74], [1.348, 2.442, 10.301], [7.744, 6.776, 17.946], [5.563, 9.553, 11.292], [5.014, 4.557, 7.535], [6.254, 0.524, 11.274], [10.426, 5.354, 6.404], [1.465, 5.712, 5.952], [9.36, 2.442, 13.816], [2.003, 9.32, 9.258], [2.702, 5.34, 8.23], [8.695, 6.074, 10.11], [10.083, 3.88, 5.848], [9.714, 3.782, 10.216], [9.359, 0.531, 8.574], [7.016, 2.098, 5.725], [4.957, 0.007, 5.826], [5.346, 5.989, 5.276], [6.513, 0.741, 8.194], [1.21, 9.049, 7.858], [5.143, 7.518, 5.886], [9.977, 2.309, 6.194], [8.61, 8.697, 10.512], [1.757, 9.061, 13.59], [5.741, 10.049, 16.456], [9.336, 6.486, 5.909], [7.905, 10.429, 8.213], [3.5, 1.182, 10.613], [2.366, 6.455, 7.103], [0.948, 1.643, 5.859], [10.05, 9.543, 12.422], [6.197, 1.071, 9.746], [7.331, 5.355, 6.973], [2.818, 5.987, 12.077], [8.602, 1.874, 5.385], [3.676, 3.388, 9.361], [1.222, 7.476, 7.648], [6.362, 3.542, 5.324], [3.753, 7.246, 6.749], [2.174, 0.802, 6.539], [3.804, 1.585, 12.173], [5.979, 4.816, 6.254], [10.334, 9.829, 8.133], [5.356, 10.391, 7.424], [4.13, 4.898, 8.851], [1.809, 9.721, 6.51], [3.888, 8.008, 9.716], [5.114, 7.208, 10.381], [3.577, 0.885, 5.718], [9.584, 0.628, 10.174], [4.834, 5.637, 10.069], [9.035, 10.054, 11.276], [8.545, 7.534, 8.104], [7.536, 5.38, 22.051], [10.494, 2.934, 14.863], [2.284, 6.499, 22.348], [3.707, 9.639, 18.93], [10.183, 8.196, 14.745], [9.286, 1.248, 22.349], [-0.032, 6.793, 18.178], [7.534, 7.906, 21.859], [2.184, 10.134, 16.524], [4.034, 3.916, 23.448], [4.026, 2.659, 21.865], [5.785, 7.872, 23.811], [2.284, 1.25, 22.349], [9.274, 1.459, 20.19], [5.786, 6.498, 22.343], [4.034, 9.165, 23.446], [2.287, 5.065, 23.878], [3.518, 5.445, 14.954], [9.224, 5.419, 16.133], [0.532, 7.906, 21.862], [7.46, 7.648, 19.72], [9.478, 0.178, 18.612], [3.984, 2.723, 19.751], [5.788, 5.064, 23.871], [0.533, 2.656, 21.866], [5.62, 4.606, 16.545], [5.547, 0.113, 18.291], [5.786, 1.248, 22.348], [9.286, 2.62, 23.819], [2.282, 7.872, 23.817], [5.785, 10.312, 23.874], [2.286, 10.314, 23.875], [4.034, 0.133, 22.055], [7.534, 2.656, 21.863], [3.706, 4.355, 18.844], [10.411, 3.774, 16.677], [7.379, 4.802, 17.327], [2.3, 0.483, 18.28], [4.135, 7.728, 19.532], [9.031, 8.987, 19.686], [2.264, 7.125, 20.128], [0.535, 9.161, 23.446], [7.536, 9.16, 23.444], [9.286, 10.311, 23.876], [0.88, 9.818, 19.165], [9.529, 9.433, 16.958], [6.857, 4.058, 19.084], [9.061, 7.44, 16.286], [9.371, 6.408, 20.166], [7.536, 0.131, 22.057], [3.633, 5.134, 16.961], [7.543, 2.404, 19.773], [9.284, 7.869, 23.814], [0.468, 8.004, 19.775], [1.717, 4.362, 16.883], [7.537, 3.914, 23.444], [9.58, 4.538, 18.579], [9.284, 5.063, 23.873], [8.18, 3.02, 16.726], [0.536, 3.913, 23.45], [2.395, 1.612, 20.089], [5.784, 2.624, 23.816], [7.501, 0.877, 18.359], [0.536, 0.13, 22.056], [0.537, 5.378, 22.057], [2.284, 2.623, 23.821], [9.287, 6.497, 22.344], [4.026, 7.908, 21.861], [0.284, 1.455, 17.509], [4.034, 5.382, 22.056], [5.738, 1.539, 20.167], [4.1, 1.583, 18.036], [2.882, 8.827, 10.146], [9.796, 5.813, 18.93], [5.556, 9.161, 13.625], [5.449, 1.506, 12.282], [0.827, 5.933, 10.252], [0.38, 0.041, 15.576], [7.359, 7.667, 15.432], [4.251, 4.888, 13.132], [5.485, 8.706, 12.382], [3.327, 2.986, 12.757], [7.986, 3.328, 13.792], [5.361, 8.22, 15.501], [0.381, 6.943, 12.564], [6.069, 8.934, 19.234], [5.75, 6.637, 20.247], [3.981, 6.94, 17.732], [7.0, 2.08, 15.2], [2.545, 9.698, 12.657], [10.026, 2.125, 12.358], [5.3, 7.373, 12.004]]}, "run_times": ["melt and quench of 2 cells with the learned potential PET-MAD, 64 runs (164 atoms): 2,165 to 8,249 s each on 4 vCPUs (AMD EPYC, Intel Xeon).", "r²SCAN relaxation, 128 runs (164 atoms): 113 to 926 s each on 16 vCPUs (AMD EPYC, Intel Xeon).", "HSE06 single point, 4 runs (164 atoms): 850 to 1,168 s each on 16 vCPUs (Intel Xeon)."]}